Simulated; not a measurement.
{"formula": "Sc3Cu9Ga2", "space_group": "Immm", "property": "Bader charges", "method": {"name": "r²SCAN, with Bader's analysis of the density", "program": "our DFT code", "known_error": "In our tests on over 100 crystals, our DFT code's and VASP's mean charges of an element differed by 0.01 e in the median, and by about 0.3 e at most, in perchlorates, where our DFT code's match a calculation with all the electrons."}, "notes": ["Sites are numbered by element in the order of the structure's list, and are given only where an element's atoms differ by 0.05 e or more.", "A Bader charge is not an oxidation state: in a salt it's usually smaller, and in an alloy it also counts how the atoms share the space.", "Our own script averages the atoms' charges, and gives any maximum of the density on a bond between two like atoms of a non-metal or metalloid to those atoms.", "Electrons between the atoms, as in an electride, count as an atom's unless the density has a maximum there."], "values": {"mean_charges_e": {"Sc": 1.63, "Cu": -0.52, "Ga": -0.09}, "charges_of_unlike_sites_e": {"Cu1": -0.36, "Cu2": -0.48, "Cu3": -0.6}, "mean_basin_volumes_Å3": {"Sc": 11.4, "Cu": 15.4, "Ga": 15.6}}, "structure": {"cell": {"a": 4.08, "b": 8.323, "c": 11.988}, "sites": [["Sc", "2a", 0, 0, 0], ["Sc", "4i", 0, 0, 0.2919], ["Cu", "2d", 0.5, 0, 0.5], ["Cu", "8l", 0, 0.285, 0.1319], ["Cu", "8l", 0, 0.3568, 0.3316], ["Ga", "4h", 0, 0.191, 0.5]], "relaxed_in": "r²SCAN", "starting_structure": "a calculated one from the Alexandria database"}, "ground_state": {"method": "r²SCAN", "program": "our DFT code", "energy_above_hull_meV_per_atom": 80, "magnetic_order": "none"}, "run_times": {"this_property": ["Our DFT code, r²SCAN single point with Bader charges (14 atoms, 432 k-points): 22 s on 16 vCPUs (Intel Xeon)."]}}